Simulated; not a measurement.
{"formula": "Ta2Ga3Al4", "space_group": "C2/m", "property": "plasma frequency and Fermi velocity", "method": {"name": "r²SCAN", "program": "The DFT code and BoltzTraP2 26.3.1", "known_error": "In our tests on 28 metals, its plasma frequencies missed the measured ones by 13% in the median and were mostly too high, most of all in the magnets Fe and FeSn, at 1.7 and 2.6 times the measured."}, "notes": ["BoltzTraP2 interpolated the bands from 1101 irreducible k-points. The sums over the Fermi surface are at 300 K, without spin–orbit coupling. The plasma frequency is Drude's, unscreened. All electrons are taken to have one mean free path λ, which isn't calculated. Correlations that make electrons heavier are left out."], "structure": {"cell": {"a": 9.374, "b": 3.737, "c": 8.764, "beta": 111.86}, "sites": [["Ta", "4i", 0.3463, 0, 0.7837], ["Ga", "2a", 0, 0, 0], ["Ga", "4i", 0.3257, 0, 0.4524], ["Al", "4i", 0.0153, 0, 0.6743], ["Al", "4i", 0.3269, 0, 0.1103]], "relaxed_in": "r²SCAN", "starting_structure": "a calculated one from the Alexandria database"}, "values": {"plasma_frequency_eV": 3.16, "rms_fermi_velocity_1e5_m_per_s": 4.34, "resistivity_times_mean_free_path_1e-16_ohm_m2": 22.7, "lowest_plasma_frequency_eV": 2.79, "highest_plasma_frequency_eV": 3.59, "resistivity_times_mean_free_path_along_best_axis_1e-16_ohm_m2": 17.8, "resistivity_times_mean_free_path_along_worst_axis_1e-16_ohm_m2": 29.1}, "ground_state": {"method": "r²SCAN", "program": "dft", "energy_above_hull_meV_per_atom": 95, "magnetic_order": "none"}, "notes_on_the_results": {"notes": ["The plasma frequency is 3.59 eV at 5° from c, 3.04 along b and 2.79 at 5° from the normal to the bc plane, with a root mean square of 3.16. On their own k-mesh, these sums have 0.32 states per eV and atom at the Fermi level.", "The resistivity times λ is 17.8 × 10⁻¹⁶ Ω m² at 6° from c, 24.2 along b and 29.1 at 6° from the normal to the bc plane, with a harmonic mean of 22.7."]}, "run_times": {"this_property": ["r²SCAN single point with band energies, 5 runs (9 atoms, 384 k-points): from 7 s (bands at 148 k-points) to 35 s (bands at 320 k-points) on 16 vCPUs, summing to 87 s.", "BoltzTraP2, band interpolation and Boltzmann transport, 3 runs (9 atoms, 6 bands): from 4 s (148 irreducible k-points) to 9 s (1,101 irreducible k-points) on 4 vCPUs (AMD EPYC), summing to 18 s.", "Together these used 24 vCPU-minutes."]}}